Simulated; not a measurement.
{"formula": "CaPbBr4", "space_group": "P2/m", "property": "refractive index and optical absorption", "method": {"name": "r²SCAN with spin–orbit coupling, by independent particles, with the shift that would give HSE06's gap without the coupling, and without excitons, local fields or phonons", "program": "dft", "known_error": "In our tests it missed 15 measured gaps of compounds of Tl, Pb or Bi by 0.4 eV on average, mostly too low, and eight refractive indices were 4% too high."}, "notes": ["Each transition is smeared by 0.1 eV, which limits how well an onset is placed.", "Local fields would lower the index and the absorption most for light polarised perpendicular to its layers. In our tests on four layered semiconductors, that index less the one within the layers was 0.2 to 0.6 too high, so a large birefringence may be half the real one, and a small one many times too small or of the wrong sign.", "In our tests on five halides of Tl or Pb, HSE06's gap with the coupling was 0.4 to 1.0 eV narrower than the measured one.", "The remaining notes are on the crystal's structure and ground state.", "Without spin–orbit coupling, the gap in r²SCAN+rVV10 of a halide of Tl or Pb is typically about 10% too narrow.", "With spin–orbit coupling a gap in r²SCAN+rVV10 is usually too narrow, so it needn't be nearer the real one than the gap without."], "structure": {"cell": {"a": 6.248, "b": 4.288, "c": 7.541, "beta": 90.71}, "sites": [["Ca", "1a", 0, 0, 0], ["Pb", "1f", 0, 0.5, 0.5], ["Br", "2m", 0.2626, 0, 0.3202], ["Br", "2n", 0.251, 0.5, 0.8462]], "relaxed_in": "r²SCAN+rVV10", "starting_structure": "a calculated one from the Open Quantum Materials Database"}, "values": {"refractive_index_at_long_wavelengths": 2.03, "electronic_permittivity": 4.12, "refractive_index_at_589_nm": 2.12, "refractive_index_at_589_nm_by_polarisation": {"nearly perpendicular to the bc plane": 2.05, "along b": 2.14, "at 5° from c": 2.17}, "birefringence_at_long_wavelengths": 0.098, "birefringence_at_589_nm": 0.114, "abbe_number": 15, "onset_of_direct_absorption_at_1_per_μm_eV": 3.63, "onset_above_band_gap_eV": 0.1, "onset_of_direct_absorption_at_10_per_μm_eV": 3.81, "direct_absorption_at_589_nm_per_μm": 0, "efficiency_of_an_ideal_solar_cell_0.5_μm_thick_by_direct_absorption_percent": 0.7}, "ground_state": {"method": "r²SCAN+rVV10", "program": "dft", "energy_above_hull_meV_per_atom": 20, "magnetic_order": "none"}, "notes_on_the_results": {"notes": ["Every transition is moved up by 0.42 eV, which without the coupling would make the least direct gap 4.38 eV, as in HSE06. The coupling narrows r²SCAN's least direct gap by 0.74 eV, to 3.22 eV, which the shift makes 3.63 eV. It narrows r²SCAN's band gap by 0.60 eV, and the same change turns the 4.13 eV in HSE06 into 3.53 eV.", "The polarisations' onsets lie close together: their spread, from where one reaches 1 per μm to where all do, is 0.01 eV.", "Up to 11 eV, the mean ε₂, smoothed by 0.1 eV, has peaks of 3.1 at 4.1 eV, 4.5 at 5.1 eV and 5.9 at 6.2 eV.", "Without the coupling, by the same functional and shift, absorption would reach 1 per μm at 4.38 eV, which is 0.25 eV above its band gap of 4.13 eV; the spread between polarisations would be 0.30 eV; the index at 589 nm would be 2.07; the Abbe number would be 19.6; a film's efficiency would be 0.0%."]}, "run_times": {"this_property": ["r²SCAN single point, 2 runs (6 atoms): 7 s (48 k-points) and 17 s (180 k-points) on 4 vCPUs (Intel Xeon).", "r²SCAN single point with band energies, 2 runs (6 atoms, 48 k-points): 11 s (bands at 16 k-points) and 17 s (bands at 118 k-points) on 4 vCPUs (Intel Xeon).", "HSE06 single point with band energies (6 atoms, 45 k-points, bands at 8 k-points): 16 s on 16 vCPUs (Intel Xeon).", "r²SCAN+SOC single point with band energies (6 atoms, 48 k-points, with a search for the band edges over many further k-points): 6 s on 16 vCPUs (AMD EPYC).", "r²SCAN+SOC single point with independent-particle optics (6 atoms, 96 k-points, 2,592-point k-mesh for the optics, 134 bands): 3.3 min on 16 vCPUs (AMD EPYC).", "r²SCAN single point with independent-particle optics (6 atoms, 96 k-points, 2,592-point k-mesh for the optics, 67 bands): 69 s on 16 vCPUs (Intel Xeon).", "r²SCAN single point with independent-particle optics (6 atoms, 90 k-points, 45-point k-mesh for the optics, 67 bands, k·p interpolation between the k-points): 33 s on 4 vCPUs (Intel Xeon).", "Together these used 83 vCPU-minutes."]}}